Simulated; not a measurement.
{"material": "amorphous Si₆₂B₂₇Ba₁₁ oxynitride with 19% N", "nominal_atomic_percent": {"B": 10.37, "Ba": 4.23, "N": 11.7, "O": 49.88, "Si": 23.82}, "how_its_cells_were_made": "The learned potential PET-MAD-S 1.6 cooled 6 melts of about 99 atoms (starting temperature 4000 to 4400 K) at 110 to 120 K/ps, with its pressure corrected to DFT's, to 45% of their starting temperature, and then to 300 K in a few ps. VASP, in r²SCAN+rVV10 without spin, then relaxed each glass's atoms and volume at 0 K. Springs kept the hot anions from pairing. So fast a quench leaves more disorder than a real glass has, and the composition may really crystallise or unmix.", "caution": "Some of these results are doubtful; see the notes after them.", "cell": "Number 2 of 6. One cell's values scatter about the glass's.", "atoms_in_the_cell": {"B": 11, "Ba": 4, "N": 11, "O": 50, "Si": 23}, "structure": {"method": "A learned potential's quench, last relaxed in r²SCAN+rVV10 by our DFT code.", "cubic_cell_side_angstrom": 11.077, "positions_angstrom": {"B": [[3.82, 1.26, 4.24], [9.22, 7.39, 9.78], [2.64, 6.77, 10.75], [3.23, 4.36, 5.4], [10.21, 3.99, 6.03], [6.05, 10.38, 1.32], [2.02, 0.21, 5.4], [0.69, 9.9, 6.85], [1.57, 4.97, 1.45], [7.21, 8.69, 9.22], [0.81, 10.59, 9.15]], "Ba": [[1.8, 1.06, 1.23], [8.41, 0.29, 10.76], [5.53, 7.01, 6.33], [2.79, 4.43, 8.79]], "N": [[4.47, 8.83, 4.7], [10.38, 2.18, 0.24], [6.31, 5.87, 0.75], [5.39, 4.91, 9.3], [0.75, 9.43, 8.26], [2.94, 0.11, 4.27], [1.78, 9.95, 5.9], [2.51, 3.66, 4.55], [6.17, 7.74, 9.4], [4.01, 7.03, 10.41], [10.81, 3.28, 4.99]], "O": [[8.6, 7.1, 4.63], [6.84, 8.5, 3.42], [9.82, 9.46, 4.32], [2.0, 10.79, 9.84], [6.62, 5.91, 3.45], [10.5, 7.25, 9.39], [1.55, 1.41, 5.88], [7.67, 3.67, 8.56], [8.16, 10.24, 6.18], [4.52, 4.77, 2.8], [4.4, 9.82, 9.74], [0.65, 1.72, 3.47], [5.23, 2.76, 7.73], [4.7, 7.37, 2.38], [9.34, 0.94, 4.54], [10.2, 2.79, 8.61], [1.63, 6.42, 5.14], [3.67, 0.68, 7.91], [9.46, 2.83, 2.62], [3.96, 1.98, 3.06], [10.9, 7.23, 3.48], [3.89, 4.99, 6.27], [8.99, 3.52, 6.46], [10.65, 10.66, 6.53], [2.33, 3.68, 1.71], [1.34, 6.74, 7.79], [5.06, 10.01, 2.22], [8.56, 6.39, 10.4], [6.06, 0.73, 1.04], [8.67, 4.36, 0.85], [1.54, 2.47, 9.73], [8.56, 8.57, 9.49], [2.06, 8.5, 3.56], [6.99, 9.65, 0.77], [6.01, 0.39, 6.78], [10.83, 5.07, 6.63], [4.72, 3.07, 0.95], [7.01, 9.97, 8.61], [6.26, 2.27, 10.07], [3.95, 1.12, 10.54], [1.77, 7.76, 10.24], [1.88, 5.96, 2.48], [3.89, 8.06, 7.8], [10.64, 7.67, 6.1], [4.38, 1.74, 5.42], [10.9, 0.41, 9.39], [0.17, 4.61, 1.37], [2.15, 5.58, 0.16], [8.52, 6.85, 1.95], [8.25, 1.19, 7.89]], "Si": [[0.6, 6.43, 6.38], [4.79, 1.41, 6.95], [7.68, 7.13, 3.3], [8.04, 5.83, 0.74], [10.16, 2.17, 3.87], [10.04, 3.53, 1.2], [1.43, 6.99, 3.58], [1.28, 2.61, 4.78], [5.26, 1.8, 0.16], [5.47, 5.95, 2.26], [8.78, 2.77, 7.87], [3.82, 3.43, 2.27], [4.48, 8.26, 9.25], [10.0, 7.89, 4.62], [5.57, 6.25, 10.28], [7.38, 10.97, 7.38], [3.53, 0.04, 9.4], [0.01, 2.08, 9.8], [2.93, 9.44, 4.63], [6.11, 3.5, 8.94], [9.52, 10.64, 5.39], [0.85, 7.85, 8.91], [5.21, 8.71, 3.21]]}}, "density": {"method": "The volume that VASP's r²SCAN+rVV10 gave after the learned potential's quench.", "known_error": "It was 4% from the measured density (root mean square) in 45 oxide glasses and dense films.", "g_per_cm3": 2.77}, "thermal_conductivity": {"method": "Calculated by the harmonic theory of Allen and Feldman, in r²SCAN+rVV10 without spin, by our plane-wave PAW DFT code. That relaxed the cell's atoms again at its volume, to 0.003 eV/Å, and found its force constants by perturbation theory, at 500 eV and Γ. They were interpolated to 4×4×4 wavevectors, with the long-ranged forces of the Born charges. A mode's diffusivity sums its couplings to the others by the heat flux, and we gave that sum's delta function a Gaussian's standard deviation of 1.6 meV, which is four spacings of the lower half of the modes. The modes have Bose–Einstein statistics, and the structure is frozen at every temperature. Anharmonicity, the long free paths of sound waves, any electrons' heat and a film's interfaces are left out.", "known_error": "It usually reads low, and it failed its check on films. For about 55 bulk oxide glasses at room temperature, it gave a median 0.8 of the measured value, and 0.65 to 1.1 for eight in ten. About a quarter of those were measured as diffusivities, which we multiplied by our own heat capacities. For 19 oxide and nitride films the median was 0.8 too, but that range was 0.5 to 1.6, and it predicted the changes between one laboratory's films no better than assuming none. In–Zn and In–Ga–Zn oxides read 0.45 to 0.75, and no oxide of Hf or Zr could be checked. Other temperatures are nearly unchecked, and the cold values can be much lower still, as Si₃N₄'s was at 100 K.", "at_300_k_w_per_m_k": 0.828, "along_x_y_and_z_at_300_k_w_per_m_k": [0.839, 0.898, 0.748], "by_temperature_w_per_m_k": {"100 K": 0.398, "150 K": 0.563, "200 K": 0.679, "250 K": 0.764, "300 K": 0.828, "400 K": 0.918, "500 K": 0.975, "600 K": 1.01}}, "dielectric_response": {"method": "Perturbation theory in r²SCAN+rVV10 by our DFT code, on a shifted 2×2×2 mesh, with the ions' part from the harmonic modes at Γ. One soft mode can dominate that part in a cell.", "known_error": "These weren't themselves checked against measurements. In 356 oxide cells both constants were a median 2% above those of a method in VASP, whose static constant erred by about 25% against measured oxides. That one was 1.6 to 1.8 times too high for five of nine films with much La or Zr, and only 0.4 to 0.6 of the four highest measured constants, those of Nb₂O₅, SrTa₂O₆, LaLuO₃ and a bismuth borate.", "electronic_dielectric_constant": 2.58, "static_dielectric_constant": 5.83, "mean_born_charges_e": {"B": 2.24, "Ba": 2.56, "N": -2.05, "O": -1.72, "Si": 3.2}}, "notes_on_the_results": {"caution": ["In this cell, as last relaxed in r²SCAN+rVV10 by our DFT code, boron has only two neighbours within 2 Å at 1 of 11 sites. The learned potential's fast quench often leaves such atoms, which a real glass needn't have. In r²SCAN+rVV10, cells with them typically have a harmonic mode at 1,800 to 2,100 cm⁻¹, which cells without them lack."]}, "run_times": ["r²SCAN+rVV10 relaxation, perturbation theory with a field and Allen–Feldman sums in our DFT code (99 atoms): 380 s on 16 vCPUs (AMD EPYC)."]}